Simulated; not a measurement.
{"formula": "Ag4Au3In2", "space_group": "P-1", "property": "Bader charges", "method": {"name": "r²SCAN, with Bader's analysis of the density", "program": "our DFT code", "known_error": "In our tests on over 100 crystals, our DFT code's and VASP's mean charges of an element differed by 0.01 e in the median, and by about 0.3 e at most, in perchlorates, where our DFT code's match a calculation with all the electrons."}, "notes": ["Sites are numbered by element in the order of the structure's list, and are given only where an element's atoms differ by 0.05 e or more.", "A Bader charge is not an oxidation state: in a salt it's usually smaller, and in an alloy it also counts how the atoms share the space.", "Our own script averages the atoms' charges, and gives any maximum of the density on a bond between two like atoms of a non-metal or metalloid to those atoms.", "Electrons between the atoms, as in an electride, count as an atom's unless the density has a maximum there.", "The values leave out spin–orbit coupling."], "structure": {"cell": {"a": 5.092, "b": 5.092, "c": 7.775, "alpha": 87.9, "beta": 71.17, "gamma": 60.67}, "sites": [["Ag", "2i", 0.3308, 0.3304, 0.9995], ["Ag", "2i", 0.4526, 0.0995, 0.3301], ["Au", "1a", 0, 0, 0], ["Au", "2i", 0.2148, 0.5654, 0.6673], ["In", "2i", 0.1225, 0.7614, 0.3242]], "relaxed_in": "r²SCAN", "starting_structure": "a calculated one from the Alexandria database"}, "values": {"mean_charges_e": {"Ag": 0.04, "Au": -0.49, "In": 0.65}, "charges_of_unlike_sites_e": {"Ag1": 0.08, "Ag2": 0.01, "Au1": -0.42, "Au2": -0.53}, "mean_basin_volumes_Å3": {"Ag": 17.1, "Au": 20.7, "In": 17.0}}, "ground_state": {"method": "r²SCAN", "program": "our DFT code", "energy_above_hull_meV_per_atom": 36, "magnetic_order": "none"}, "notes_on_the_results": {"notes": ["The remaining notes are on the crystal's structure and ground state.", "Another structure of this formula, one from Alexandria in space group C2/m, lies 8 meV per atom below the crystal."]}, "run_times": {"this_property": ["Our DFT code, r²SCAN single point with Bader charges (9 atoms, 600 k-points): 19 s on 16 vCPUs (Intel Xeon)."]}}